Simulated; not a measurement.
{"formula": "Ni2PdCu", "space_group": "P4/mmm", "property": "optical response and colour of a metal", "method": {"name": "r²SCAN", "program": "dft", "known_error": "In our tests on 21 metals, its reflectance near 633 nm missed the measured one by 4 percentage points in the median, but by 19 to 28 in copper, TiN and AuAl₂, and in an earlier test by 38 in VN."}, "notes": ["The spectrum is that of independent particles, without local fields or spin–orbit coupling. The free electrons' damping isn't calculated, but taken as 0.1 eV. The transitions between bands are smeared by 0.1 eV, and their lifetimes, which would smooth peaks and dips, are left out.", "A reflectance is a flat surface's at normal incidence, and the colour is that of its mirror reflection in daylight. They and ε are means over polarisations. The film is free-standing and has that mean ε, and the sunlight is AM1.5G. The sphere is far smaller than the wavelength, and a value for a range is a mean over photon energy.", "r²SCAN puts the filled d bands of Cu too high, so any transitions from them begin too low, in a true metal by some tenths of an eV. These are the figures of the magnetic order that is given, and can change much with that order. The plasma energy and colour can be far off if the moments are false.", "The lowest plasmon is taken as the first energy at which ε₁ rises through zero with an ε₂ under 2, or under 5 if that zero is sharp.", "The remaining notes are on the crystal's structure and ground state.", "r²SCAN can give a metal moments that are too large, or that the real one lacks, and can choose the wrong order."], "values": {"unscreened_plasma_energy_of_free_electrons_eV": 6.43, "polarisation_of_plasmon_and_onset": "none, as they are those of the mean ε", "lowest_plasmon_eV": null, "interband_onset_eV": null, "reflectance_percent": {"450 nm": 58, "550 nm": 63, "633 nm": 66, "650 nm": 67}, "permittivity_at_633_nm": {"ε1": -11, "ε2": 18}, "interband_ε2": {"0.5 eV": 68, "0.75 eV": 50, "1 eV": 33, "1.25 eV": 27, "1.5 eV": 23, "2 eV": 17, "3 eV": 11, "5 eV": 5.1}, "plasmonic_quality_−ε1/ε2_at_633_nm": 0.63, "colour_CIELAB": {"L*": 84, "a*": 0, "b*": 5, "C*": 5}, "sunlight_absorbed_by_an_opaque_piece_percent": 29, "daylight_through_a_10_nm_film_percent": 26, "width_of_hyperbolic_range_eV": 0.0, "absorption_of_a_small_sphere_in_water_um2_per_um3": {"400 to 700 nm": 18, "700 to 1350 nm": 3.8}, "mean_interband_ε2_from_800_to_2500_nm": 39}, "structure": {"cell": {"a": 3.608, "c": 3.668}, "sites": [["Ni", "2e", 0, 0.5, 0.5], ["Pd", "1a", 0, 0, 0], ["Cu", "1c", 0.5, 0.5, 0]], "relaxed_in": "r²SCAN", "starting_structure": "a calculated one from the Alexandria database"}, "ground_state": {"method": "r²SCAN", "program": "dft", "energy_above_hull_meV_per_atom": 96, "magnetic_order": "ferromagnetic"}, "notes_on_the_results": {"notes": ["The mean ε₁ first rises through zero at 7.91 eV, but with an ε₂ of 2.7 that is too damped to count as a plasmon. With such a loss a zero counts only if its width is under a fifth of its energy, and this one's width is more than that energy. The mean ε has no plasmon up to 24 eV.", "The mean ε₂ of the transitions between bands is already over 1 at 0.3 eV, the lowest energy that is looked at, so no onset is given.", "The absorption of a small sphere of it in water has no strong, clear peak between 0.5 and 5 eV, but rises to 93 μm² per μm³ by 5 eV. The sphere's plasmon needs ε₁ near −3.5 and a small ε₂.", "From 7.84 eV to 7.96 eV, ε₁ is negative for one polarisation and positive for another. But to count as hyperbolic it has to be larger in size than ε₂ in both, and no such range is 0.05 eV wide. Within that stretch it comes nearest at 7.89 eV, where ε is −0.03 + 2.7i across c and 0.03 + 2.7i along c."]}, "run_times": {"this_property": ["r²SCAN single point with independent-particle optics (4 atoms, 4,704 k-points, 2,352-point k-mesh for the optics, 70 bands, k·p interpolation between the k-points, spin-polarised): 3.0 min on 4 vCPUs (Intel Xeon)."]}}